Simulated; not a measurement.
{"material": "amorphous SiO₂/largely crystalline HfO₂ with an oxide layer of 50% In and 50% U", "family": "dipole layers between amorphous silica and largely crystalline hafnia", "design": {"dopant": "U", "codopant": "In", "share": 50}, "added_cations_1e14_per_cm2": {"In": 3.63, "U": 3.63}, "method": "Learned potentials made this structure. NEP89 quenched the two films, and PET-MAD relaxed them, and then, with every mass set to 25 u, melted the middle of the stack at 5000 K, held it at 3200 K for 4.5 ps, cooled it to 1400 K in 9 ps and then to 100 K, and relaxed it. r²SCAN at 500 eV (PAW, Γ point, dipole correction) then relaxed it for up to 12 steps, towards 0.12 eV/Å. Atoms tagged 0 stayed where the potentials put them, and those tagged 2 moved as one body. The undoped stacks' and crystalline oxides' values were calculated beforehand in the DFT code, with the same PAW files. A threshold shift is the vacuum step of a blank, which is the same stack with a layer of HfO₂, less this stack's.", "check_against_measurements": "This method missed its check: for six elements, differences between mean shifts were 0.32 V off, where 0.25 was allowed and predicting no change gives 0.44. That supports a large change's direction, and not its size. The other quantities are unchecked. No measured shift was compared for In. No measured shift was compared for U.", "limits": "There is no silicon channel, gate metal or fixed charge, and the layer was put at the interface by hand. The potentials have no explicit long-range electrostatics. PET-MAD's energies favour large dipoles more than r²SCAN's do, so it probably exaggerates differences between layers. The slab's free faces can set its gap. The melt's height is fixed by an assumed volume for each oxide, which the added thickness mostly repeats.", "note": "This is one small glass. Its step scatters from glass to glass by 0.6 to 1.2 V, depending on the layer, so only the mean of many is a prediction. A state's shares are as the DFT code divides it among the atoms, and another division would give other shares.", "zero_of_the_shifts": "The blank only adds HfO₂ to HfO₂, which should shift nothing, yet its vacuum step lies 0.26 ± 0.05 V from that of the stack with no layer, for an unknown cause. So the zero of these shifts is unsure by about that much, and those from the blank were mostly more negative than the measured ones. This layer's mean shift is negative from the blank and positive from the stack with no layer, so the calculation doesn't show which way it moves a threshold.", "threshold_shift_of_all_cells_V": {"mean": -0.14, "standard_error": 0.062, "cells": 125, "mean_from_the_stack_with_no_layer": 0.115}, "r2SCAN": {"vacuum_step_hafnia_less_silica_eV": -1.223, "slab_gap_eV": 1.244, "highest_filled_state_shares": {"Si": 0.03, "O": 0.94, "Hf": 0.01, "U": 0.02, "In": 0.01}, "lowest_empty_state_shares": {"Si": 0.0, "O": 0.12, "Hf": 0.0, "U": 0.87, "In": 0.0}, "threshold_shift_V": -0.609, "largest_force_left_eV_per_angstrom": 0.113, "dopants": {"In": {"effective_coordination_number": 5.32, "oxygen_bond_angstrom": 2.145, "share_of_its_oxygens_on_Si": 0.33, "share_of_its_oxygens_on_Hf": 0.56}, "U": {"effective_coordination_number": 4.64, "oxygen_bond_angstrom": 2.028, "share_of_its_oxygens_on_Si": 0.5, "share_of_its_oxygens_on_Hf": 0.15}}, "Si_O_Si_bridges": 40, "oxygens_on_one_Si": 16, "O_O_bonds": 0}, "structure_from_the_learned_potentials": {"cell_angstrom": [10.5, 10.5, 30.0], "elements": "Si O O O O Si O Si O O O O O O O O Si O O O O Si Si O Si Si Si Si O O O O O O O O O Si O O O Si Si O O O Si O Si Si Si Si O O Si O O O O O O O Si Si O O Si Si O Si O O Hf O O O Hf O O Hf O Hf Hf Hf O O O Hf Hf Hf O O O O O O O O O O O Hf O Hf Hf O O O Hf Hf O Hf O Hf O O O O O Hf Hf O O O O O Hf O O O O Hf Hf O Hf O O O O O O O Hf Hf O U O O O O O O U O O U In O O In U O O O In O O O In O", "tags": "11111001100110100000000001110111011111111100100110011011011010110000000121211111112121121212121212212222112111111121222221222111221221112222122211111111111111111111111111", "positions_angstrom": [[2.623, 10.368, 11.127], [6.353, 4.867, 12.117], [4.977, 2.92, 13.179], [5.438, 7.379, 11.572], [4.057, 0.173, 10.431], [8.188, 0.898, 6.944], [1.486, 5.811, 5.295], [5.49, 4.478, 13.46], [2.808, 9.024, 12.025], [5.612, 6.841, 7.292], [10.018, 4.666, 8.554], [9.98, 0.715, 12.052], [10.192, 5.858, 12.129], [2.063, 1.444, 7.915], [8.75, 9.405, 10.512], [3.98, 1.221, 5.967], [5.26, 0.381, 6.537], [0.76, 6.857, 7.611], [5.217, 0.581, 8.138], [10.128, 4.132, 6.048], [8.543, 2.496, 7.271], [6.962, 6.324, 8.09], [1.515, 7.2, 6.204], [6.756, 0.891, 6.132], [4.861, 9.972, 9.246], [0.891, 4.947, 11.536], [0.485, 1.787, 11.347], [8.61, 2.968, 16.292], [9.312, 0.175, 5.97], [4.861, 6.171, 16.808], [7.924, 6.904, 11.673], [9.207, 9.47, 15.69], [3.102, 7.544, 6.418], [4.597, 0.096, 13.152], [3.67, 4.317, 15.31], [5.998, 1.086, 14.929], [6.255, 9.421, 9.86], [2.003, 2.299, 15.558], [1.611, 10.087, 9.898], [0.129, 1.682, 9.724], [6.543, 5.771, 9.601], [8.66, 5.9, 15.693], [1.259, 4.335, 6.009], [4.125, 8.691, 8.553], [1.347, 5.48, 10.021], [7.865, 5.227, 7.225], [2.407, 1.551, 6.285], [9.777, 8.475, 12.662], [9.174, 6.956, 12.709], [0.943, 5.465, 8.432], [9.067, 4.085, 7.304], [7.742, 9.182, 9.274], [8.856, 4.306, 15.418], [0.387, 9.993, 7.834], [9.101, 9.836, 12.041], [0.383, 3.377, 11.607], [1.448, 0.438, 5.589], [1.991, 1.251, 11.755], [6.225, 7.858, 18.857], [7.754, 7.709, 8.523], [4.483, 5.821, 13.525], [8.077, 10.421, 8.289], [6.552, 6.193, 11.197], [4.69, 1.512, 13.976], [0.643, 8.482, 5.652], [5.111, 9.277, 6.213], [0.287, 9.986, 6.211], [4.492, 8.036, 7.096], [2.027, 2.975, 5.551], [0.948, 0.635, 8.836], [1.867, 4.512, 7.512], [3.365, 1.763, 14.858], [8.483, 9.698, 23.166], [6.202, 4.417, 14.92], [4.602, 9.691, 24.652], [6.276, 4.569, 18.978], [10.152, 0.893, 20.517], [3.565, 0.852, 19.12], [8.749, 9.734, 21.002], [2.281, 6.205, 19.275], [8.756, 7.936, 19.08], [4.864, 7.959, 20.542], [0.648, 0.936, 24.263], [2.23, 9.666, 19.233], [7.368, 0.949, 22.883], [8.8, 4.56, 19.174], [2.103, 6.076, 17.043], [5.899, 0.944, 24.277], [7.568, 6.242, 19.381], [3.24, 6.182, 23.172], [3.519, 9.643, 21.038], [1.793, 9.684, 24.691], [8.761, 6.252, 21.06], [4.602, 6.186, 24.654], [3.507, 6.182, 20.989], [1.794, 6.181, 24.691], [0.909, 1.166, 15.381], [7.047, 6.198, 24.705], [1.797, 2.683, 24.69], [0.811, 2.657, 20.749], [4.652, 4.442, 22.689], [0.65, 7.935, 24.268], [4.648, 0.939, 22.691], [0.649, 4.434, 24.267], [2.323, 2.607, 19.259], [6.515, 1.013, 19.191], [4.605, 2.694, 24.646], [3.525, 2.726, 20.983], [7.461, 2.816, 19.311], [10.15, 7.91, 20.559], [0.81, 6.158, 20.805], [4.96, 0.94, 20.568], [6.071, 6.242, 20.812], [10.219, 4.413, 20.595], [9.895, 0.948, 22.679], [6.029, 2.808, 20.786], [9.899, 7.943, 22.684], [4.652, 7.934, 22.694], [9.852, 9.698, 24.637], [5.899, 4.444, 24.279], [8.485, 6.198, 23.172], [3.5, 7.964, 19.029], [7.37, 7.946, 22.886], [7.048, 2.695, 24.699], [7.045, 9.695, 24.696], [0.803, 9.653, 20.705], [4.892, 4.502, 20.588], [6.034, 9.629, 20.705], [2.121, 0.934, 22.875], [9.853, 6.192, 24.645], [8.773, 2.58, 20.913], [8.483, 2.698, 23.168], [3.238, 9.685, 23.174], [7.336, 3.088, 17.248], [7.487, 9.682, 19.22], [0.975, 7.782, 18.958], [9.897, 4.446, 22.683], [2.126, 7.933, 22.882], [7.37, 4.451, 22.888], [2.122, 4.434, 22.877], [1.068, 0.974, 18.967], [9.856, 2.694, 24.639], [5.901, 7.941, 24.281], [3.238, 2.686, 23.169], [4.903, 2.574, 17.197], [4.551, 8.436, 13.124], [2.2, 2.737, 17.155], [6.968, 9.717, 17.131], [8.654, 6.647, 14.248], [7.847, 10.186, 13.021], [6.154, 8.542, 14.702], [7.492, 6.256, 16.78], [5.198, 4.302, 16.907], [9.045, 0.562, 18.762], [8.614, 1.604, 15.444], [7.559, 10.308, 15.12], [0.834, 7.796, 16.648], [9.891, 2.801, 17.296], [1.466, 9.595, 17.248], [10.444, 0.624, 17.061], [2.531, 5.653, 14.59], [3.669, 4.472, 18.952], [1.316, 3.759, 15.023], [2.126, 5.117, 12.557], [6.103, 7.834, 16.698], [3.482, 8.037, 14.604], [1.117, 4.432, 19.028], [9.994, 6.228, 16.588], [0.658, 4.434, 16.97], [1.151, 6.918, 14.547]]}, "structure_after_r2SCAN": {"cell_angstrom": [10.5, 10.5, 30.0], "elements": "Si O O O O Si O Si O O O O O O O O Si O O O O Si Si O Si Si Si Si O O O O O O O O O Si O O O Si Si O O O Si O Si Si Si Si O O Si O O O O O O O Si Si O O Si Si O Si O O Hf O O O Hf O O Hf O Hf Hf Hf O O O Hf Hf Hf O O O O O O O O O O O Hf O Hf Hf O O O Hf Hf O Hf O Hf O O O O O Hf Hf O O O O O Hf O O O O Hf Hf O Hf O O O O O O O Hf Hf O U O O O O O O U O O U In O O In U O O O In O O O In O", "tags": "11111001100110100000000001110111011111111100100110011011011010110000000121211111112121121212121212212222112111111121222221222111221221112222122211111111111111111111111111", "positions_angstrom": [[2.604, 10.348, 11.109], [6.377, 4.852, 12.007], [4.958, 2.892, 12.982], [5.426, 7.352, 11.47], [4.035, 0.155, 10.423], [8.188, 0.898, 6.944], [1.486, 5.811, 5.295], [5.477, 4.439, 13.298], [2.772, 8.971, 11.983], [5.612, 6.841, 7.292], [10.018, 4.666, 8.554], [9.968, 0.708, 12.029], [10.172, 5.827, 12.066], [2.063, 1.444, 7.915], [8.804, 9.387, 10.442], [3.98, 1.221, 5.967], [5.26, 0.381, 6.537], [0.76, 6.857, 7.611], [5.217, 0.581, 8.138], [10.128, 4.132, 6.048], [8.543, 2.496, 7.271], [6.962, 6.324, 8.09], [1.515, 7.2, 6.204], [6.756, 0.891, 6.132], [4.861, 9.972, 9.246], [0.887, 4.932, 11.487], [0.484, 1.778, 11.342], [8.522, 2.922, 15.944], [9.312, 0.175, 5.97], [4.742, 6.12, 16.523], [7.933, 6.922, 11.552], [9.189, 9.59, 15.55], [3.102, 7.544, 6.418], [4.588, 0.056, 12.993], [3.638, 4.198, 15.12], [5.887, 1.093, 14.806], [6.261, 9.43, 9.862], [1.914, 2.282, 15.251], [1.593, 10.069, 9.892], [0.136, 1.684, 9.724], [6.534, 5.73, 9.555], [8.596, 5.904, 15.52], [1.259, 4.335, 6.009], [4.125, 8.691, 8.553], [1.363, 5.481, 10.004], [7.865, 5.227, 7.225], [2.407, 1.551, 6.285], [9.812, 8.465, 12.58], [9.176, 6.962, 12.596], [0.943, 5.465, 8.432], [9.067, 4.085, 7.304], [7.74, 9.18, 9.253], [8.822, 4.326, 15.197], [0.387, 9.993, 7.834], [9.131, 9.818, 11.959], [0.404, 3.366, 11.604], [1.448, 0.438, 5.589], [1.985, 1.223, 11.752], [6.203, 7.82, 18.569], [7.754, 7.709, 8.523], [4.49, 5.804, 13.401], [8.077, 10.421, 8.289], [6.563, 6.189, 11.118], [4.644, 1.495, 13.788], [0.643, 8.482, 5.652], [5.111, 9.277, 6.213], [0.287, 9.986, 6.211], [4.492, 8.036, 7.096], [2.027, 2.975, 5.551], [0.948, 0.635, 8.836], [1.867, 4.512, 7.512], [3.275, 1.721, 14.581], [8.48, 9.624, 22.836], [6.201, 4.355, 14.738], [4.599, 9.617, 24.322], [6.265, 4.488, 18.669], [10.143, 0.832, 20.21], [3.536, 0.781, 18.804], [8.742, 9.666, 20.681], [2.266, 6.137, 18.972], [8.735, 7.881, 18.766], [4.848, 7.89, 20.233], [0.645, 0.863, 23.933], [2.23, 9.606, 18.929], [7.364, 0.875, 22.553], [8.789, 4.48, 18.816], [2.047, 5.991, 16.745], [5.896, 0.87, 23.946], [7.559, 6.17, 19.048], [3.237, 6.108, 22.842], [3.511, 9.573, 20.701], [1.79, 9.61, 24.36], [8.767, 6.162, 20.714], [4.599, 6.112, 24.324], [3.504, 6.111, 20.66], [1.791, 6.108, 24.361], [0.808, 1.166, 15.021], [7.044, 6.124, 24.374], [1.794, 2.609, 24.36], [0.804, 2.596, 20.426], [4.649, 4.368, 22.358], [0.647, 7.861, 23.937], [4.645, 0.865, 22.361], [0.646, 4.361, 23.936], [2.303, 2.534, 18.943], [6.468, 0.93, 18.864], [4.602, 2.62, 24.315], [3.526, 2.659, 20.645], [7.453, 2.712, 18.988], [10.139, 7.841, 20.235], [0.808, 6.095, 20.479], [4.941, 0.874, 20.247], [6.068, 6.173, 20.483], [10.193, 4.351, 20.266], [9.892, 0.875, 22.349], [6.032, 2.733, 20.46], [9.896, 7.869, 22.353], [4.649, 7.86, 22.364], [9.849, 9.624, 24.307], [5.896, 4.37, 23.948], [8.482, 6.124, 22.842], [3.485, 7.891, 18.702], [7.367, 7.872, 22.556], [7.045, 2.622, 24.368], [7.042, 9.622, 24.366], [0.793, 9.582, 20.38], [4.89, 4.43, 20.276], [6.027, 9.562, 20.422], [2.118, 0.86, 22.545], [9.85, 6.118, 24.315], [8.765, 2.518, 20.584], [8.48, 2.625, 22.838], [3.235, 9.611, 22.843], [7.256, 2.976, 16.92], [7.477, 9.624, 18.96], [0.952, 7.722, 18.622], [9.894, 4.372, 22.352], [2.122, 7.859, 22.552], [7.367, 4.377, 22.558], [2.118, 4.36, 22.547], [1.042, 0.903, 18.656], [9.852, 2.62, 24.309], [5.898, 7.868, 23.951], [3.235, 2.612, 22.838], [4.789, 2.519, 17.039], [4.513, 8.396, 13.01], [2.089, 2.655, 16.854], [6.894, 9.659, 16.837], [8.583, 6.694, 14.107], [7.806, 10.104, 12.879], [6.071, 8.486, 14.468], [7.409, 6.237, 16.583], [5.151, 4.229, 16.689], [9.0, 0.532, 18.469], [8.476, 1.658, 14.956], [7.482, 10.322, 14.931], [0.798, 7.767, 16.378], [9.791, 2.682, 16.941], [1.498, 9.56, 16.919], [10.46, 0.564, 16.762], [2.544, 5.642, 14.466], [3.644, 4.416, 18.633], [1.261, 3.764, 14.742], [2.149, 5.128, 12.466], [5.937, 7.781, 16.472], [3.459, 7.986, 14.524], [1.084, 4.367, 18.706], [9.928, 6.221, 16.407], [0.523, 4.363, 16.691], [1.111, 6.872, 14.351]]}, "run_times": ["melt and quench of 2 cells with the learned potential PET-MAD, 64 runs (170 atoms): 2,720 to 5,560 s each on 4 vCPUs (AMD EPYC, Intel Xeon).", "r²SCAN relaxation, 128 runs (170 atoms): 458 to 3,159 s each on 16 vCPUs (AMD EPYC, Intel Xeon).", "HSE06 single point, 4 runs (170 atoms): 828 to 1,350 s each on 16 vCPUs (AMD EPYC, Intel Xeon)."]}